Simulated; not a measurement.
{"material": "amorphous Zn₇₇Ge₁₃W₁₀ oxide", "nominal_atomic_percent": {"Ge": 5.58, "O": 57.08, "W": 4.29, "Zn": 33.05}, "how_its_cells_were_made": "The learned potential PET-MAD-S 1.6 cooled 6 melts of about 101 atoms (starting temperature 2200 to 2700 K) at 47 to 59 K/ps, with its pressure corrected to DFT's, to 45% of their starting temperature, and then to 300 K in a few ps. VASP, in r²SCAN+rVV10 without spin, then relaxed each glass's atoms and volume at 0 K. Springs kept the hot anions from pairing. So fast a quench leaves more disorder than a real glass has, and the composition may really crystallise or unmix.", "cell": "Number 4 of 6. One cell's values scatter about the glass's.", "atoms_in_the_cell": {"Ge": 6, "O": 57, "W": 4, "Zn": 33}, "structure": {"method": "A learned potential's quench, last relaxed in r²SCAN+rVV10 by our DFT code.", "cubic_cell_side_angstrom": 10.746, "positions_angstrom": {"Ge": [[3.76, 9.43, 7.88], [8.27, 1.6, 8.9], [8.43, 8.08, 5.04], [5.61, 4.96, 0.63], [3.47, 6.84, 4.42], [4.52, 1.23, 4.44]], "O": [[1.2, 8.1, 7.75], [1.55, 7.46, 10.72], [6.66, 2.41, 8.63], [5.24, 7.5, 3.86], [10.53, 9.13, 2.09], [3.7, 10.21, 9.44], [7.08, 8.09, 6.14], [3.09, 2.63, 0.85], [8.98, 6.75, 0.64], [0.59, 5.35, 8.02], [10.59, 6.04, 2.64], [4.57, 8.05, 0.69], [2.84, 0.74, 4.12], [1.13, 4.63, 0.56], [2.6, 7.24, 2.93], [3.06, 4.96, 9.29], [3.52, 8.3, 5.51], [2.39, 10.66, 1.05], [3.93, 5.08, 1.2], [3.5, 2.24, 9.11], [7.4, 4.38, 3.83], [8.15, 7.18, 3.56], [7.21, 9.27, 1.8], [9.34, 8.46, 8.8], [9.37, 3.69, 1.97], [8.65, 9.76, 4.52], [6.55, 5.89, 1.8], [8.41, 0.67, 10.43], [9.4, 2.33, 7.73], [7.87, 1.39, 2.22], [4.7, 1.8, 6.08], [10.7, 1.37, 1.39], [5.55, 0.52, 0.48], [0.85, 9.0, 4.57], [9.02, 2.97, 10.19], [10.37, 10.35, 6.91], [5.95, 5.66, 9.79], [4.22, 5.19, 4.28], [1.05, 2.66, 9.51], [3.76, 7.7, 8.32], [6.09, 3.3, 0.5], [7.63, 1.94, 5.48], [5.6, 10.6, 4.19], [9.73, 7.39, 6.01], [7.8, 0.24, 7.76], [10.4, 1.29, 4.47], [0.64, 10.32, 9.67], [2.02, 6.13, 5.38], [1.83, 2.86, 6.44], [5.33, 9.87, 7.15], [1.81, 3.12, 3.18], [6.73, 4.48, 6.59], [6.82, 8.46, 9.57], [2.58, 10.49, 7.06], [8.58, 5.36, 8.66], [4.88, 2.47, 3.26], [9.48, 4.34, 5.77]], "W": [[7.84, 3.74, 5.45], [9.15, 2.12, 1.1], [2.33, 3.65, 10.3], [0.02, 9.35, 8.28]], "Zn": [[5.2, 1.94, 9.92], [10.27, 3.8, 8.73], [8.83, 8.25, 1.88], [6.91, 4.39, 8.59], [8.09, 6.93, 9.71], [3.58, 3.97, 2.9], [1.73, 4.68, 6.55], [3.07, 6.87, 1.11], [0.54, 4.32, 2.58], [9.62, 5.92, 7.18], [0.09, 6.34, 0.6], [7.04, 10.03, 0.01], [0.92, 7.58, 5.86], [2.41, 9.89, 5.17], [2.08, 6.65, 8.87], [8.59, 5.57, 2.33], [2.29, 0.76, 9.89], [1.06, 9.31, 0.67], [1.26, 2.16, 4.82], [5.13, 7.47, 9.62], [4.14, 9.93, 0.59], [10.42, 10.31, 3.7], [5.43, 8.89, 5.31], [0.72, 7.65, 3.16], [7.16, 9.13, 7.8], [5.9, 7.88, 2.08], [3.1, 1.74, 7.28], [5.96, 1.88, 1.81], [9.41, 1.11, 6.12], [6.22, 1.05, 6.95], [7.34, 10.53, 3.31], [2.06, 1.42, 2.18], [6.02, 5.72, 3.78]]}}, "density": {"method": "The volume that VASP's r²SCAN+rVV10 gave after the learned potential's quench.", "known_error": "It was 4% from the measured density (root mean square) in 45 oxide glasses and dense films.", "g_per_cm3": 5.67}, "thermal_conductivity": {"method": "Calculated by the harmonic theory of Allen and Feldman, in r²SCAN+rVV10 without spin, by our plane-wave PAW DFT code. That relaxed the cell's atoms again at its volume, to 0.003 eV/Å, and found its force constants by perturbation theory, at 500 eV and Γ. They were interpolated to 4×4×4 wavevectors, with the long-ranged forces of the Born charges. A mode's diffusivity sums its couplings to the others by the heat flux, and we gave that sum's delta function a Gaussian's standard deviation of 0.97 meV, which is four spacings of the lower half of the modes. The modes have Bose–Einstein statistics, and the structure is frozen at every temperature. Anharmonicity, the long free paths of sound waves, any electrons' heat and a film's interfaces are left out.", "known_error": "It usually reads low, and it failed its check on films. For about 55 bulk oxide glasses at room temperature, it gave a median 0.8 of the measured value, and 0.65 to 1.1 for eight in ten. About a quarter of those were measured as diffusivities, which we multiplied by our own heat capacities. For 19 oxide and nitride films the median was 0.8 too, but that range was 0.5 to 1.6, and it predicted the changes between one laboratory's films no better than assuming none. In–Zn and In–Ga–Zn oxides read 0.45 to 0.75, and no oxide of Hf or Zr could be checked. Other temperatures are nearly unchecked, and the cold values can be much lower still, as Si₃N₄'s was at 100 K.", "at_300_k_w_per_m_k": 0.641, "along_x_y_and_z_at_300_k_w_per_m_k": [0.638, 0.668, 0.616], "by_temperature_w_per_m_k": {"100 K": 0.402, "150 K": 0.505, "200 K": 0.569, "250 K": 0.611, "300 K": 0.641, "400 K": 0.677, "500 K": 0.696, "600 K": 0.708}}, "dielectric_response": {"method": "Perturbation theory in r²SCAN+rVV10 by our DFT code, on a shifted 2×2×2 mesh, with the ions' part from the harmonic modes at Γ. One soft mode can dominate that part in a cell.", "known_error": "These weren't themselves checked against measurements. In 356 oxide cells both constants were a median 2% above those of a method in VASP, whose static constant erred by about 25% against measured oxides. That one was 1.6 to 1.8 times too high for five of nine films with much La or Zr, and only 0.4 to 0.6 of the four highest measured constants, those of Nb₂O₅, SrTa₂O₆, LaLuO₃ and a bismuth borate.", "electronic_dielectric_constant": 3.81, "static_dielectric_constant": 12.5, "mean_born_charges_e": {"Ge": 3.33, "O": -1.91, "W": 4.5, "Zn": 2.15}}, "run_times": ["r²SCAN+rVV10 relaxation, perturbation theory with a field and Allen–Feldman sums in our DFT code (100 atoms): 500 s on 16 vCPUs (AMD EPYC)."]}